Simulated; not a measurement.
{"material": "P6₃/mmc Co(10-10) on I4/mcm Co₂B(110)", "family": "joints between two conductors", "design": {"substrate": "Co2B", "film": "Co", "fit": 1}, "method": "One abrupt interface between two stoichiometric slabs in vacuum, at 0 K, with the film strained to the substrate. Indices are on the axes of each space group's standard setting. Each crystal was relaxed beforehand in r²SCAN+rVV10 in VASP. The learned potential PET-MAD ranked its faces and endings, and with D3 chose the arrangement, and but for magnetic metals and some other magnets set the film's thinning and inner displacements and each slab's far face, which DFT holds as they are. r²SCAN+rVV10 in our DFT code (PAW, 480 eV, dipole correction) relaxed up to 6 Å on each side of the interface, and the same atoms of each slab alone, for up to three pairs of endings. The values are those of the pair with the highest work of separation less the cost of its two cuts, which is the potential's less what the bare slabs gain in DFT.", "check_against_measurements": {"summary": "The works were compared with published values for 30 pairs. The 6 pairs of solid elements, whose values rest on estimated surface energies, were 0.27 J/m² off (root mean square), but the 24 of a metal on a carbide, nitride or boride, mostly measured as liquid drops and then raised by 28% (the median by which the solid metals' calculated surface energies exceed their liquids' measured surface tensions), were 1.3 J/m² too high on average, and their differences hardly beat predicting none (1.15 against 1.26 J/m²). The work functions of 41 faces, nearly all of elements, were 0.31 eV off, and 0.11 eV too low on average. Works between other compounds, and the distance, are unchecked. About a fifth of the library was added after this comparison: most of its magnets, ordered alloys and semimetals, every crystal of over 24 atoms, and those with Pr, Nd or a noble gas.", "properties": {"work of separation": {"bar": "missed, with an error in a change of 1.18 J/m², against a bar of 0.45 and 1.44 for predicting no change", "least_change_taken_as_resolved": "1.45 J/m²"}, "contact potential": {"bar": "missed, with an error in a change of 0.41 eV, against a bar of 0.30 and 0.82 for predicting no change", "least_change_taken_as_resolved": "0.45 eV"}}}, "warnings": ["Nothing tests how far the two crystals would react in time, or whether this interface could be grown. Other faces, endings or oxygen contents can give very different values."], "substrate": {"formula": "Co2B", "space_group": "I4/mcm", "lattice_lengths_A": [4.914, 4.914, 4.244], "face": "(110)", "cells_in_the_ending": 1, "outer_planes_before_relaxing": "Co₂, Co at 1.2 Å, B₂ at 1.7 Å, Co at 2.3 Å", "on_the_relaxed_bare_face": "each element's outermost atom lies at a depth of 0.0 Å for Co and 1.6 Å for B", "bare_work_function_eV": 4.8}, "film": {"formula": "Co", "space_group": "P6_3/mmc", "lattice_lengths_A": [2.466, 2.466, 4.003], "face": "(10-10)", "cells_in_the_ending": 1, "outer_planes_before_relaxing": "Co, Co at 0.7 Å, Co at 2.1 Å, Co at 2.8 Å", "note": "The lattice lengths are the unstrained crystal's, and the bare levels the strained film's.", "bare_work_function_eV": 4.82}, "fit": "3 cells of Co(10-10) on 2 of Co₂B(110), with [0001] along [1-1-1], in 29.5 Å² and 84 atoms; the film is strained by +2.9% and −3.2% in the plane and +0.2% along its normal", "values": {"work_of_separation_J_per_m2": 4.88, "shortest_distance_across_A": 2.28, "contact_potential_eV": 0.02}, "standard_errors": {}, "definitions": {"work_of_separation_J_per_m2": "The energy to part the interface into two relaxed slabs, with the film still strained.", "shortest_distance_across_A": "The shortest distance between an atom of the substrate and one of the film.", "contact_potential_eV": "The film's work function less the substrate's, on the bare faces that join."}, "search": ["the learned potential PET-MAD, with D3's dispersion, relaxed 32 placings of 2 pairs of endings, and has a work of separation of 4.32 J/m² for this one", "Co₂B ends, before relaxing and in one cell of its face, in Co₂, Co at 1.2 Å, B₂ at 1.7 Å, Co at 2.3 Å", "Co ends, before relaxing and in one cell of its face, in Co, Co at 0.7 Å, Co at 2.1 Å, Co at 2.8 Å", "the potential has no spin, and was given Ni in place of Co", "in the search, ferromagnetic Co₂B kept its bulk's structure throughout", "in the search, ferromagnetic Co kept its bulk's structure throughout"], "other_endings": ["in the same DFT with Co₂B ending in Co, B₂ at 0.6 Å, Co at 1.1 Å, Co₂ at 2.3 Å, which ranks 0.61 J/m² behind: contact potential +0.38 eV and work of separation 4.33 J/m², with a bare work function of 4.44 eV for Co₂B and Co–B nearest across (its joined cell's furthest atom, of B, moved 0.73 Å)"], "bonding": "shortest distance across 2.28 Å (Co–Co, the film's atom first); contacts within 1.17 times their covalent radii and 0.7 Å of both atoms' shortest: Co–Co 47.5 per nm² at 2.28–2.91 Å", "structure": {"cell_A": [[4.071, 0.0, 0.0], [0.352, 7.243, 0.0], [0.0, 0.0, 40.32]], "symbols": "Co B B Co Co Co Co B B Co Co Co Co B B Co Co Co Co B B Co Co Co Co B B Co Co Co Co B B Co Co Co Co B B Co Co Co Co B B Co Co Co Co Co Co Co Co Co Co Co Co Co Co Co Co Co Co Co Co Co Co Co Co Co Co Co Co Co Co Co Co Co Co Co Co Co Co Co", "substrate_atoms": 48, "positions_from_the_learned_potential_A": [[3.69, 2.72, 7.19], [1.66, 2.72, 7.76], [0.55, 0.91, 7.76], [2.59, 0.91, 8.32], [2.7, 3.33, 9.49], [0.62, 2.11, 9.49], [2.59, 0.91, 10.66], [0.55, 0.91, 11.23], [1.66, 2.72, 11.23], [3.69, 2.72, 11.8], [1.59, 1.52, 12.97], [3.59, 0.3, 12.97], [3.69, 2.72, 14.14], [1.66, 2.72, 14.71], [0.55, 0.91, 14.71], [2.59, 0.91, 15.27], [2.7, 3.33, 16.44], [0.62, 2.11, 16.44], [2.59, 0.91, 17.61], [0.55, 0.91, 18.18], [1.66, 2.72, 18.18], [3.69, 2.72, 18.75], [1.59, 1.52, 19.92], [3.59, 0.3, 19.92], [1.83, 6.34, 7.19], [3.87, 6.34, 7.76], [2.76, 4.53, 7.76], [0.73, 4.53, 8.32], [0.84, 6.95, 9.49], [2.83, 5.73, 9.49], [0.73, 4.53, 10.66], [2.76, 4.53, 11.23], [3.87, 6.34, 11.23], [1.83, 6.34, 11.8], [3.8, 5.14, 12.97], [1.73, 3.92, 12.97], [1.83, 6.34, 14.14], [3.87, 6.34, 14.71], [2.76, 4.53, 14.71], [0.73, 4.53, 15.27], [0.84, 6.95, 16.44], [2.83, 5.73, 16.44], [0.73, 4.53, 17.61], [2.76, 4.53, 18.18], [3.87, 6.34, 18.18], [1.83, 6.34, 18.75], [3.8, 5.14, 19.92], [1.73, 3.92, 19.92], [0.99, 1.54, 33.13], [2.96, 0.34, 32.42], [1.05, 2.75, 30.99], [3.02, 1.54, 30.28], [0.99, 1.54, 28.85], [2.96, 0.34, 28.14], [1.05, 2.75, 26.71], [3.02, 1.54, 26.0], [0.99, 1.54, 24.57], [2.96, 0.34, 23.86], [1.05, 2.75, 22.43], [3.02, 1.54, 21.72], [1.1, 3.96, 33.13], [3.08, 2.75, 32.42], [1.16, 5.17, 30.99], [3.14, 3.96, 30.28], [1.1, 3.96, 28.85], [3.08, 2.75, 28.14], [1.16, 5.17, 26.71], [3.14, 3.96, 26.0], [1.1, 3.96, 24.57], [3.08, 2.75, 23.86], [1.16, 5.17, 22.43], [3.14, 3.96, 21.72], [1.22, 6.37, 33.13], [3.2, 5.17, 32.42], [0.93, 0.34, 30.99], [3.26, 6.37, 30.28], [1.22, 6.37, 28.85], [3.2, 5.17, 28.14], [0.93, 0.34, 26.71], [3.26, 6.37, 26.0], [1.22, 6.37, 24.57], [3.2, 5.17, 23.86], [0.93, 0.34, 22.43], [3.26, 6.37, 21.72]], "relaxed_positions_A": [[3.69, 2.72, 7.19], [1.66, 2.72, 7.76], [0.55, 0.91, 7.76], [2.59, 0.91, 8.32], [2.7, 3.33, 9.49], [0.62, 2.11, 9.49], [2.59, 0.91, 10.66], [0.55, 0.91, 11.23], [1.66, 2.72, 11.23], [3.69, 2.72, 11.8], [1.59, 1.52, 12.97], [3.59, 0.3, 12.97], [3.69, 2.72, 14.14], [1.66, 2.72, 14.71], [0.55, 0.91, 14.71], [2.59, 0.9, 15.28], [2.67, 3.31, 16.47], [0.62, 2.1, 16.45], [2.58, 0.91, 17.62], [0.56, 0.95, 18.16], [1.61, 2.67, 18.23], [3.63, 2.7, 18.99], [1.51, 1.44, 20.0], [3.58, 0.27, 19.8], [1.83, 6.34, 7.19], [3.87, 6.34, 7.76], [2.76, 4.53, 7.76], [0.73, 4.53, 8.32], [0.84, 6.95, 9.49], [2.83, 5.73, 9.49], [0.73, 4.53, 10.66], [2.76, 4.53, 11.23], [3.87, 6.34, 11.23], [1.83, 6.34, 11.8], [3.8, 5.14, 12.97], [1.73, 3.92, 12.97], [1.83, 6.34, 14.14], [3.87, 6.34, 14.71], [2.76, 4.53, 14.71], [0.73, 4.52, 15.28], [0.84, 6.94, 16.45], [2.83, 5.71, 16.46], [0.71, 4.47, 17.63], [2.71, 4.45, 18.21], [3.88, 6.32, 18.13], [1.85, 6.32, 18.86], [3.84, 5.13, 19.82], [1.66, 3.86, 20.01], [1.0, 1.57, 32.99], [2.97, 0.37, 32.28], [1.06, 2.78, 30.85], [3.03, 1.57, 30.14], [1.0, 1.57, 28.71], [2.97, 0.37, 28.0], [1.06, 2.79, 26.58], [3.03, 1.57, 25.86], [1.01, 1.57, 24.43], [2.98, 0.38, 23.69], [1.14, 2.78, 22.28], [3.16, 1.67, 21.6], [1.11, 3.99, 32.99], [3.09, 2.78, 32.28], [1.17, 5.2, 30.85], [3.15, 3.99, 30.14], [1.11, 3.99, 28.71], [3.09, 2.78, 28.0], [1.17, 5.2, 26.58], [3.15, 3.99, 25.86], [1.12, 4.01, 24.41], [3.12, 2.78, 23.78], [1.15, 5.2, 22.16], [3.24, 3.97, 21.69], [1.23, 6.4, 32.99], [3.21, 5.2, 32.28], [0.94, 0.37, 30.85], [3.27, 6.4, 30.14], [1.23, 6.4, 28.71], [3.21, 5.2, 28.0], [0.94, 0.37, 26.58], [3.26, 6.41, 25.84], [1.23, 6.41, 24.4], [3.2, 5.2, 23.73], [0.91, 0.37, 22.2], [3.14, 6.42, 21.65]], "largest_force_eV_per_A": 0.066}, "run_times": ["structure search with the learned potential PET-MAD and D3 (84 atoms): 100 s on 16 vCPUs (AMD EPYC).", "r²SCAN+rVV10 relaxation of a slab in our DFT code, 5 runs (36 to 84 atoms): 120 to 3,174 s each on 16 vCPUs (AMD EPYC, Intel Xeon).", "r²SCAN+rVV10 single point of a slab in our DFT code, 5 runs (36 to 84 atoms): 259 to 1,946 s each on 16 vCPUs (Intel Xeon)."]}